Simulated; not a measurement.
{"formula": "Ba3AgGa4", "space_group": "Pmmn", "property": "orbital make-up of the electronic states", "method": {"name": "r²SCAN, with Löwdin's projections of the states", "program": "our DFT code", "known_error": "In our tests on 61 crystals, our DFT code and VASP agreed within 0.05 eV on a centre and 1 point on a share nine times in ten, but another choice of orbitals often changes a share by 10 to 60% of itself, and typically moves a centre by 0.1 eV, or by 0.3 for an early metal's d and 0.7 for a metal's p."}, "notes": ["Our DFT code projects the states on free atoms' orbitals, made orthogonal by Löwdin's method, and our own script averages over energy, so counts and shares are approximate.", "A shell's centre is the mean energy of the middle 80% of its filled states, over all its element's atoms, and its marks are the means around their 10% and 90% points. Its count includes its share of the bonds, so a formally empty shell has one too.", "Energies are from the Fermi level, and states are counted down to −12 eV, or −17 for Ba 5p, Ga 4s and Ga 4p. A shell may have gaps between its marks, so its centre is a mean and needn't be a level. Weight in a distant band can pull a mark far out, and the centre too.", "Densities of states are of both spins, and are converged to about 5%, except beside narrow peaks and in dips. Those at the Fermi level are averaged over about 0.1 eV, so beside a steep edge they take in its tail.", "The rest of the states lies in shells that aren't named, such as most elements' outer s, or in no orbital, as between the atoms. Most metals' empty p shells aren't projected on, so their neighbours' counts and shares take in part of that weight.", "The empty d shell of Ba is projected on for the shares, and not for the counts.", "The d shell of Ba is wide enough to take in part of the neighbours' states, so its weight at the Fermi level can be too high.", "These states are calculated without spin–orbit coupling, which would split Ba 5p."], "structure": {"origin_choice": 2, "cell": {"a": 6.243, "b": 12.355, "c": 6.299}, "sites": [["Ba", "2a", 0.25, 0.25, 0.0526], ["Ba", "4e", 0.25, 0.498, 0.6813], ["Ag", "2b", 0.25, 0.75, 0.8134], ["Ga", "4e", 0.25, 0.6352, 0.1835], ["Ga", "4f", 0.5147, 0.25, 0.5481]], "relaxed_in": "r²SCAN", "starting_structure": "a calculated one from the Alexandria database"}, "values": {"filled_shells": {"Ba 5p": {"electrons_per_atom": 6.0, "centre_eV": -14.08, "lower_mark_eV": -14.5, "upper_mark_eV": -13.8}, "Ag 4d": {"electrons_per_atom": 9.8, "centre_eV": -5.14, "lower_mark_eV": -5.8, "upper_mark_eV": -4.4}, "Ga 4s": {"electrons_per_atom": 1.4, "centre_eV": -5.48, "lower_mark_eV": -8.6, "upper_mark_eV": -2.1}, "Ga 4p": {"electrons_per_atom": 2.6, "centre_eV": -1.85, "lower_mark_eV": -7.1, "upper_mark_eV": -0.3}}, "states_at_the_fermi_level_per_eV_per_atom": 0.33, "mean_states_per_eV_per_atom_in_ranges_from_the_fermi_level": {"−1.5 to 0 eV": 0.71, "−0.3 to 0 eV": 0.59, "0 to 0.3 eV": 0.26, "0 to 1.5 eV": 0.49}, "shares_at_the_fermi_level_percent": {"Ga 4p": 60, "Ba 5d": 27, "Ga 4s": 5, "Ag 4d": 2, "the rest": 6}, "states_at_the_fermi_level_per_eV_per_atom_of_its_element": {"Ba 5d": 0.23, "Ag 4d": 0.05, "Ga 4s": 0.034, "Ga 4p": 0.39}}, "ground_state": {"method": "r²SCAN", "program": "our DFT code", "energy_above_hull_meV_per_atom": 80, "magnetic_order": "none"}, "notes_on_the_results": {"notes": ["Within 1.5 eV of the Fermi level the density of states, per eV and atom and averaged over about 0.1 eV, is highest (1.02) at −0.50 eV. It stays above half of that from −1.33 to −0.08 eV. Within 1.5 eV of the Fermi level it is lowest (0.25) at +0.20 eV."]}, "run_times": {"this_property": ["Our DFT code, r²SCAN single point with density of states, 2 runs (16 atoms, 108 k-points, 726-point k-mesh for the density of states): 53 to 82 s each on 16 vCPUs.", "Of these, the runs added for the analysis of the shells (methods run: r²SCAN) used 22 vCPU-minutes.", "Of these, the runs added for the analysis of the Fermi level (methods run: r²SCAN) used 14 vCPU-minutes.", "A calculation may also rest on runs that weren't added for it."]}}